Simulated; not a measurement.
{"formula": "CaLaMgZn", "space_group": "P4mm", "property": "magnetic ordering temperature, exchange couplings and magnons", "method": {"name": "r²SCAN linear response, with a classical Monte Carlo", "program": "The DFT code and UppASD 6.0.2"}, "notes": ["The spins are turned slightly, with all the electrons free to relax, and the energy is mapped on E = −Σ J e·e over pairs of unit vectors, so a positive J favours parallel spins.", "The Curie–Weiss temperature is much rougher than an ordering temperature, and can have the wrong sign where couplings compete.", "A coupling's neighbours are the number of such pairs that an atom of its first site has, on average."], "caution": "Some of these results are doubtful; see the notes after them.", "structure": {"cell": {"a": 3.708, "c": 8.287}, "sites": [["Ca", "1a", 0, 0, 0], ["La", "1a", 0, 0, 0.4396], ["Mg", "1b", 0.5, 0.5, 0.7277], ["Zn", "1b", 0.5, 0.5, 0.2125]], "relaxed_in": "r²SCAN", "starting_structure": "a calculated one from the Alexandria database"}, "values": {"curie_temperature_K": 51, "mean_field_temperature_K": 86, "curie_weiss_temperature_K": 86, "model_keeps_the_order": true, "magnon_bandwidth_meV": 192, "mean_spins_with_what_they_induce_μB": {"La": 0.38}, "chief_couplings": [{"pair": "La–La", "distance_Å": 3.71, "neighbours": 4, "J_meV": 4.25}, {"pair": "La–La", "distance_Å": 5.24, "neighbours": 4, "J_meV": 0.83}, {"pair": "La–La", "distance_Å": 7.42, "neighbours": 4, "J_meV": 0.42}, {"pair": "La–La", "distance_Å": 8.29, "neighbours": 8, "J_meV": 0.21}, {"pair": "La–La", "distance_Å": 8.29, "neighbours": 2, "J_meV": 0.05}]}, "ground_state": {"method": "r²SCAN", "program": "dft", "energy_above_hull_meV_per_atom": 35, "magnetic_order": "ferromagnetic", "kind_of_order_is_decided_in_this_method": false}, "notes_on_the_results": {"notes": ["No d or f shell in it has a moment of over 0.25 μB, so the model takes the atoms with the largest moments for its spins. Such moments needn't act as rigid spins, so its temperatures may be far off.", "In this calculation it is a metal.", "All of one atom's couplings add up to: La +22.2 meV. The model fades them out between 12 and 24 Å, and each sum is of the faded ones, though the chief couplings are given whole.", "In the model this order is stable against every small turn, so no spiral, canting or other order lies lower.", "Moments this small change their size as they turn, which the model leaves out, so the temperatures may be wrong by a factor of two or more.", "The magnons are from linear spin-wave theory without anisotropy, and the stiffness D of ħω = Dq² is 250 meV Å², the geometric mean of three principal values that run from 150 to 320. That is an exchange stiffness A of 0.34 pJ/m. But the long waves depend too much on distant couplings for that to be given as a value. The higher magnons would be broadened by the electrons' spin flips. The model holds these small moments at a fixed size, so its magnons may be far off.", "The response is on a k-mesh of 1,014 points, with a smearing of 0.1 eV.", "A metal's distant couplings converge slowly. In our test on 142 metals of up to 16 atoms, by the force theorem, a k-mesh 1.5 times as fine, with the couplings faded out by 36 Å, changed the mean-field temperature by a median 1%. It changed those stiffnesses and magnon speeds that we would give as values by a median 3%, and one in ten by over 14%, and it reversed the order's stability against small turns in 9 of the metals.", "The remaining notes are on the crystal's structure and ground state.", "The magnetic order is undecided, since a rougher run with opposed spins, which are slight within the atomic spheres, ended near or below parallel spins and wasn't followed up. DFT often gives a metal weak moments that the real one lacks, so this one's may not be real."]}, "run_times": {"this_property": ["r²SCAN single point (4 atoms, 128 k-points, spin-polarised, light settings): 9 s on 4 vCPUs (AMD EPYC).", "r²SCAN single point with exchange couplings (4 atoms, 1,014 k-points, spin-polarised): 4.3 min on 8 vCPUs (Intel Xeon).", "UppASD, classical Heisenberg Monte Carlo temperature scan with the model's ground state and spin waves (1 spin and 250 couplings per cell, supercells of some thousands of spins): 4.4 min on 2 vCPUs (AMD EPYC).", "Together these used 44 vCPU-minutes."]}}